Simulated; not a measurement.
{"formula": "AgHf(BO3)2", "space_group": "C2/c", "property": "magnetic ordering temperature, exchange couplings and magnons", "method": {"name": "r²SCAN fit to collinear orders' energies, with a classical Monte Carlo", "program": "The DFT code and UppASD 6.0.2", "known_error": "Our tests had too few crystals with such spins to give its error."}, "notes": ["The couplings are from the energies of collinear orders, with the relaxed crystal held. 16 runs were made, in cells of up to 40 atoms. The k-meshes have 45 to 84 points.", "The magnons are from linear spin-wave theory without anisotropy.", "The Curie–Weiss temperature is much rougher than an ordering temperature, and can have the wrong sign where couplings compete.", "A coupling's neighbours are the number of such pairs that an atom of its first site has, on average.", "With the same couplings, quantum spins S would have mean-field and Curie–Weiss temperatures (S + 1)/S times as large as these classical ones.", "The values leave out spin–orbit coupling.", "The remaining notes are on the crystal's structure and ground state.", "r²SCAN can choose the wrong magnetic order, or give one to a crystal that really has none."], "caution": "The crystal's structure or ground state is in some doubt; see the notes after the results.", "values": {"neel_temperature_K": 27, "mean_field_temperature_K": 90, "curie_weiss_temperature_K": -85, "model_keeps_the_order": true, "magnon_bandwidth_meV": 48, "fastest_magnon_speed_km_per_s": 21, "slowest_magnon_speed_km_per_s": 5.6, "mean_spins_with_what_they_induce_μB": {"Ag": 1.0}, "chief_couplings": [{"pair": "Ag–Ag", "distance_Å": 3.71, "neighbours": 2, "spins": "opposed", "J_meV": -11.3}, {"pair": "Ag–Ag", "distance_Å": 5.07, "neighbours": 2, "spins": "parallel", "J_meV": 0.7}, {"pair": "Ag–Ag", "distance_Å": 6.51, "neighbours": 2, "spins": "parallel", "J_meV": -0.31}]}, "structure": {"cell": {"a": 7.279, "b": 9.804, "c": 6.509, "beta": 109.4}, "sites": [["Ag", "4e", 0, 0.0906, 0.25], ["Hf", "4e", 0, 0.5672, 0.25], ["B", "8f", 0.2429, 0.3395, 0.254], ["O", "8f", 0.0877, 0.3974, 0.0915], ["O", "8f", 0.1767, 0.0672, 0.5843], ["O", "8f", 0.2082, 0.2927, 0.7563]], "relaxed_in": "r²SCAN", "starting_structure": "a calculated one from the Alexandria database"}, "ground_state": {"method": "r²SCAN", "program": "dft", "energy_above_hull_meV_per_atom": 95, "magnetic_order": "antiferromagnetic"}, "notes_on_the_results": {"notes": ["They are fitted to E = −Σ J e·e over pairs of unit vectors, so a positive J favours parallel spins. There are 7 couplings, out to 7.3 Å, which take in those of longer bonds. Of the couplings, 4 are too small to tell from none, and taken as none. The fit misses the energies by 0.20 meV per spin, where those energies span 24 meV per spin. Divalent silver is like divalent copper, for which KCuF₃ came out over four times too warm, and it has hardly been tested here.", "All of one atom's couplings add up to: Ag +23.3 meV. In such a sum each counts as positive where it favours this order. In the model, parallel spins lie 23 meV per spin above this order, with the structure held.", "In the model this order is stable against every small turn, so no spiral, canting or other order lies lower.", "The remaining notes are on the crystal's structure and ground state.", "Without a U, the gap in r²SCAN of a compound with moments on an open d shell can be several times too narrow."]}, "run_times": {"this_property": ["r²SCAN single point, 16 runs (spin-polarised): from 11 s (20 atoms, 84 k-points) to 35 s (40 atoms, 45 k-points) on 16 vCPUs (AMD EPYC), summing to 7.3 min.", "UppASD, classical Heisenberg Monte Carlo temperature scan with the model's ground state and spin waves (4 spins and 12 couplings per cell, supercells of some thousands of spins): 29 s on 16 vCPUs (AMD EPYC).", "Together these used 2.1 vCPU-hours."]}}